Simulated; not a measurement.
{"material": "amorphous SiO₂/largely crystalline HfO₂ with an oxide layer of Be, at 10.9×10¹⁴ cations/cm²", "family": "thinner and thicker dipole layers between amorphous silica and largely crystalline hafnia", "design": {"dopant": "Be", "codopant": null, "share": 50, "cations": 12}, "added_cations_1e14_per_cm2": {"Be": 10.88}, "method": "Learned potentials made this structure. NEP89 quenched the two films, and PET-MAD relaxed them, and then, with every mass set to 25 u, melted the middle of the stack at 5000 K, held it at 3200 K for 4.5 ps, cooled it to 1400 K in 9 ps and then to 100 K, and relaxed it. r²SCAN at 500 eV (PAW, Γ point, dipole correction) then relaxed it for up to 12 steps, towards 0.12 eV/Å. Atoms tagged 0 stayed where the potentials put them, and those tagged 2 moved as one body. The undoped stacks' and crystalline oxides' values were calculated beforehand in the DFT code, with the same PAW files. A threshold shift is the vacuum step of a blank, which is the same stack with a layer of HfO₂, less this stack's. The blank's layer has as many cations as this one. What HSE06 adds to the blank is taken from a blank with eight. No cell was tested for whether bonds still join the silica to the hafnia.", "check_against_measurements": "At this dose the method failed its check. With La, Al and Y, mean shifts from the blank were 0.37 V off, where predicting no shift gives 0.29, though the three came out in the measured order. From the stack with no layer, which wasn't the check's zero, they were 0.20 V off. The measured values were interpolated or scaled from other doses, and the other elements and quantities are unchecked at this one. No measured shift was compared for Be.", "limits": "There is no silicon channel, gate metal or fixed charge, and the layer was put at the interface by hand. The potentials have no explicit long-range electrostatics. PET-MAD's energies favour large dipoles more than r²SCAN's do, so it probably exaggerates differences between layers. The slab's free faces can set its gap. The melt's height is fixed by an assumed volume for each oxide, which the added thickness mostly repeats.", "note": "This is one small glass. Its step scatters from glass to glass by 0.6 to 1.2 V, depending on the layer, so only the mean of many is a prediction. A state's shares are as the DFT code divides it among the atoms, and another division would give other shares.", "zero_of_the_shifts": "The blank only adds HfO₂ to HfO₂, which should shift nothing, yet its vacuum step lies 0.41 ± 0.05 V from that of the stack with no layer, for an unknown cause. So the zero of these shifts is unsure by about that much, and those from the blank were mostly more negative than the measured ones. This layer's mean shift is negative from the blank and positive from the stack with no layer, so the calculation doesn't show which way it moves a threshold.", "threshold_shift_of_all_cells_V": {"mean": -0.054, "standard_error": 0.084, "cells": 128, "mean_from_the_stack_with_no_layer": 0.356}, "r2SCAN": {"vacuum_step_hafnia_less_silica_eV": -0.694, "slab_gap_eV": 4.427, "highest_filled_state_shares": {"O": 0.95, "Si": 0.0, "Hf": 0.05, "Be": 0.0}, "lowest_empty_state_shares": {"O": 0.4, "Si": 0.01, "Hf": 0.55, "Be": 0.03}, "threshold_shift_V": -1.099, "largest_force_left_eV_per_angstrom": 0.078, "dopants": {"Be": {"effective_coordination_number": 3.1, "oxygen_bond_angstrom": 1.575, "share_of_its_oxygens_on_Si": 0.69, "share_of_its_oxygens_on_Hf": 0.45}}, "Si_O_Si_bridges": 38, "oxygens_on_one_Si": 20, "O_O_bonds": 0}, "structure_from_the_learned_potentials": {"cell_angstrom": [10.5, 10.5, 28.0], "elements": "O O O O O O Si Si Si O O O Si O Si Si Si Si O O O O O Si O O O Si O O Si O O O Si O O O Si O O Si O O O O O Si Si O Si O O O O O Si O O Si O Si O Si Si Si O O Si O O O O Hf Hf O Hf Hf O O Hf O O O Hf O O O O O O O Hf O Hf O O O O O Hf Hf O O O Hf Hf Hf O Hf O Hf O O O Hf O Hf O O O O O Hf O O O O O Hf O O Hf O Hf O O O Hf O O Hf Hf O O O O Be Be Be O Be Be O O Be Be O Be Be Be O O Be Be O O O", "tags": "110011000000110100011000011101011011011011000001000010111000010101010111122221121222212121222121212221222112111121121212212111122212111111112212111111111111111111111111", "positions_angstrom": [[9.068, 0.303, 11.173], [0.784, 5.161, 11.891], [2.245, 6.961, 5.898], [9.739, 0.756, 5.111], [1.165, 1.067, 11.023], [6.799, 10.183, 10.306], [4.377, 3.445, 6.679], [8.325, 4.834, 6.459], [2.793, 5.748, 6.826], [3.972, 4.904, 6.047], [1.731, 2.239, 8.749], [9.006, 8.667, 5.439], [3.115, 6.953, 15.21], [2.767, 9.478, 11.69], [6.05, 4.673, 8.687], [6.028, 9.834, 13.878], [5.438, 9.182, 6.515], [8.047, 7.608, 6.236], [8.058, 1.578, 6.882], [2.404, 3.292, 11.022], [4.083, 8.04, 10.154], [2.16, 9.079, 7.648], [0.265, 2.458, 6.688], [9.608, 6.411, 8.47], [4.755, 3.789, 8.239], [6.917, 4.046, 9.925], [9.872, 4.07, 14.921], [0.024, 10.347, 11.082], [3.973, 8.956, 5.84], [7.264, 10.357, 13.044], [6.451, 1.424, 6.759], [5.829, 3.575, 12.329], [3.14, 5.728, 10.65], [10.213, 9.863, 7.318], [9.95, 4.717, 11.035], [10.355, 3.32, 10.309], [1.187, 9.284, 5.241], [5.524, 6.041, 9.336], [0.136, 2.695, 15.269], [9.506, 5.06, 7.572], [9.565, 5.93, 10.016], [2.385, 4.773, 11.672], [5.422, 9.258, 8.158], [1.712, 4.614, 7.298], [3.032, 2.526, 6.565], [6.487, 8.022, 6.109], [5.645, 2.652, 6.047], [4.023, 6.592, 9.588], [9.346, 2.083, 6.022], [3.34, 6.514, 8.138], [2.411, 8.58, 6.112], [6.914, 4.845, 7.306], [2.221, 7.849, 16.251], [8.411, 7.38, 7.845], [0.498, 9.405, 9.837], [6.43, 8.462, 14.738], [1.266, 2.505, 10.247], [0.404, 7.352, 8.241], [8.251, 6.157, 5.522], [1.647, 2.975, 7.32], [6.047, 0.08, 5.956], [0.201, 10.437, 14.246], [5.942, 1.275, 8.292], [6.83, 4.487, 11.492], [10.173, 9.781, 5.697], [5.667, 10.47, 9.265], [8.738, 3.546, 5.538], [4.299, 0.178, 10.223], [0.667, 8.96, 8.262], [6.706, 6.019, 11.977], [0.574, 9.997, 12.678], [5.33, 0.342, 15.008], [4.616, 6.58, 15.843], [2.104, 4.437, 21.357], [9.101, 4.431, 21.363], [0.352, 0.295, 21.065], [0.357, 7.02, 22.458], [8.915, 5.387, 17.6], [7.006, 6.924, 16.76], [7.355, 5.546, 21.078], [7.405, 8.137, 18.75], [7.355, 0.297, 21.072], [5.606, 5.877, 22.889], [0.336, 3.017, 20.874], [3.853, 1.767, 22.458], [8.827, 6.805, 18.861], [2.102, 0.627, 22.875], [3.896, 1.242, 16.965], [5.6, 3.065, 22.842], [2.131, 9.169, 19.208], [2.112, 8.32, 22.821], [3.871, 8.269, 20.87], [0.348, 1.769, 22.457], [3.374, 6.488, 18.347], [3.862, 7.022, 22.457], [9.596, 9.46, 14.893], [9.107, 8.318, 22.835], [5.526, 1.664, 18.853], [2.108, 5.88, 22.881], [2.095, 3.067, 22.824], [5.607, 9.682, 21.353], [2.202, 5.237, 17.456], [9.103, 0.622, 22.883], [3.856, 0.297, 21.063], [5.612, 8.319, 22.833], [7.287, 2.775, 18.761], [3.941, 8.325, 18.761], [5.606, 4.431, 21.366], [3.164, 7.556, 13.747], [3.692, 2.608, 18.753], [7.188, 4.304, 17.305], [3.443, 1.402, 14.967], [5.598, 0.622, 22.881], [5.717, 6.977, 18.96], [8.717, 6.52, 13.885], [7.351, 1.768, 22.465], [5.684, 9.576, 19.167], [9.102, 9.681, 21.356], [4.23, 3.167, 14.612], [9.11, 5.875, 22.887], [3.861, 3.018, 20.876], [4.857, 9.471, 12.805], [3.859, 5.544, 21.073], [5.661, 0.274, 17.29], [7.788, 9.312, 17.035], [3.226, 1.014, 12.944], [4.866, 8.88, 16.952], [9.094, 3.065, 22.841], [7.349, 3.015, 20.88], [2.105, 9.686, 21.35], [8.996, 4.101, 19.219], [0.353, 5.543, 21.072], [5.46, 5.482, 17.664], [9.665, 6.527, 16.063], [9.2, 0.26, 17.559], [9.152, 1.626, 19.023], [2.112, 4.168, 19.226], [8.586, 4.535, 11.961], [0.328, 2.85, 18.773], [5.587, 4.183, 19.243], [0.351, 8.268, 20.872], [7.359, 7.022, 22.464], [8.351, 7.958, 15.401], [7.361, 8.266, 20.875], [1.791, 2.869, 15.101], [0.376, 9.519, 17.384], [1.93, 1.696, 18.784], [4.612, 3.74, 13.212], [3.577, 8.558, 12.729], [8.018, 5.996, 12.68], [1.613, 10.306, 15.105], [0.546, 9.1, 18.912], [2.054, 0.242, 12.264], [7.402, 1.345, 17.187], [0.307, 4.548, 17.5], [1.438, 9.189, 16.302], [7.622, 10.448, 11.533], [2.392, 5.451, 15.363], [9.605, 5.565, 14.801], [4.115, 0.09, 11.917], [2.815, 4.096, 14.581], [10.252, 1.494, 14.206], [10.3, 2.012, 16.743], [5.618, 7.807, 16.017], [3.484, 9.347, 10.326], [9.201, 9.488, 19.216], [3.837, 4.077, 17.288], [3.209, 4.581, 13.044]]}, "structure_after_r2SCAN": {"cell_angstrom": [10.5, 10.5, 28.0], "elements": "O O O O O O Si Si Si O O O Si O Si Si Si Si O O O O O Si O O O Si O O Si O O O Si O O O Si O O Si O O O O O Si Si O Si O O O O O Si O O Si O Si O Si Si Si O O Si O O O O Hf Hf O Hf Hf O O Hf O O O Hf O O O O O O O Hf O Hf O O O O O Hf Hf O O O Hf Hf Hf O Hf O Hf O O O Hf O Hf O O O O O Hf O O O O O Hf O O Hf O Hf O O O Hf O O Hf Hf O O O O Be Be Be O Be Be O O Be Be O Be Be Be O O Be Be O O O", "tags": "110011000000110100011000011101011011011011000001000010111000010101010111122221121222212121222121212221222112111121121212212111122212111111112212111111111111111111111111", "positions_angstrom": [[9.17, 0.426, 11.002], [0.839, 5.193, 11.895], [2.245, 6.961, 5.898], [9.739, 0.756, 5.111], [1.26, 1.108, 11.0], [6.874, 10.16, 10.248], [4.377, 3.445, 6.679], [8.325, 4.834, 6.459], [2.793, 5.748, 6.826], [3.972, 4.904, 6.047], [1.731, 2.239, 8.749], [9.006, 8.667, 5.439], [3.363, 7.053, 15.051], [2.859, 9.544, 11.666], [6.05, 4.673, 8.687], [6.207, 9.968, 13.737], [5.438, 9.182, 6.515], [8.047, 7.608, 6.236], [8.058, 1.578, 6.882], [2.454, 3.351, 10.98], [4.124, 8.077, 10.145], [2.16, 9.079, 7.648], [0.265, 2.458, 6.688], [9.608, 6.411, 8.47], [4.755, 3.789, 8.239], [6.992, 4.077, 9.878], [10.111, 4.244, 14.774], [0.11, 10.402, 11.046], [3.973, 8.956, 5.84], [7.436, 10.512, 12.908], [6.451, 1.424, 6.759], [5.937, 3.568, 12.246], [3.131, 5.794, 10.614], [10.213, 9.863, 7.318], [10.009, 4.746, 11.041], [10.398, 3.354, 10.304], [1.187, 9.284, 5.241], [5.529, 6.042, 9.334], [0.366, 2.866, 15.124], [9.506, 5.06, 7.572], [9.6, 5.948, 10.019], [2.44, 4.821, 11.649], [5.422, 9.258, 8.158], [1.712, 4.614, 7.298], [3.032, 2.526, 6.565], [6.487, 8.022, 6.109], [5.645, 2.652, 6.047], [4.044, 6.63, 9.574], [9.346, 2.083, 6.022], [3.34, 6.514, 8.138], [2.411, 8.58, 6.112], [6.914, 4.845, 7.306], [2.461, 7.972, 16.06], [8.411, 7.38, 7.845], [0.572, 9.416, 9.832], [6.638, 8.61, 14.581], [1.309, 2.55, 10.243], [0.404, 7.352, 8.241], [8.251, 6.157, 5.522], [1.647, 2.975, 7.32], [6.047, 0.08, 5.956], [0.358, 10.604, 14.176], [5.942, 1.275, 8.292], [6.927, 4.515, 11.45], [10.173, 9.781, 5.697], [5.713, 10.466, 9.248], [8.738, 3.546, 5.538], [4.359, 0.223, 10.182], [0.667, 8.96, 8.262], [6.764, 6.049, 11.921], [0.632, 10.051, 12.628], [5.537, 0.482, 14.86], [4.864, 6.742, 15.695], [2.435, 4.649, 21.206], [9.432, 4.643, 21.212], [0.683, 0.507, 20.914], [0.689, 7.232, 22.307], [9.253, 5.543, 17.434], [7.237, 7.11, 16.586], [7.686, 5.758, 20.927], [7.713, 8.325, 18.626], [7.686, 0.509, 20.921], [5.938, 6.089, 22.738], [0.668, 3.229, 20.723], [4.185, 1.979, 22.307], [9.159, 7.016, 18.625], [2.433, 0.839, 22.724], [4.182, 1.403, 16.855], [5.932, 3.277, 22.691], [2.455, 9.381, 19.058], [2.444, 8.532, 22.67], [4.202, 8.481, 20.718], [0.68, 1.981, 22.306], [3.668, 6.698, 18.218], [4.193, 7.234, 22.306], [9.736, 9.719, 14.904], [9.439, 8.53, 22.684], [5.843, 1.863, 18.704], [2.439, 6.092, 22.73], [2.427, 3.279, 22.673], [5.939, 9.894, 21.202], [2.526, 5.423, 17.344], [9.435, 0.834, 22.732], [4.188, 0.509, 20.912], [5.943, 8.531, 22.682], [7.608, 2.958, 18.611], [4.256, 8.517, 18.627], [5.938, 4.643, 21.214], [3.388, 7.562, 13.556], [4.009, 2.797, 18.611], [7.514, 4.493, 17.151], [3.65, 1.504, 14.89], [5.93, 0.834, 22.729], [6.024, 7.167, 18.824], [8.876, 6.674, 13.717], [7.682, 1.98, 22.314], [5.999, 9.779, 19.012], [9.434, 9.893, 21.204], [4.433, 3.26, 14.53], [9.442, 6.087, 22.736], [4.193, 3.23, 20.725], [5.018, 9.575, 12.693], [4.19, 5.756, 20.922], [5.971, 0.449, 17.161], [8.012, 9.495, 16.91], [3.351, 1.115, 12.857], [5.123, 9.06, 16.805], [9.426, 3.277, 22.689], [7.681, 3.227, 20.728], [2.437, 9.898, 21.198], [9.317, 4.303, 19.074], [0.685, 5.755, 20.921], [5.779, 5.665, 17.524], [9.908, 6.699, 15.864], [9.478, 0.413, 17.403], [9.46, 1.816, 18.863], [2.437, 4.356, 19.086], [8.642, 4.557, 11.946], [0.634, 3.02, 18.63], [5.926, 4.384, 19.095], [0.683, 8.48, 20.721], [7.691, 7.234, 22.313], [8.544, 8.108, 15.276], [7.692, 8.478, 20.723], [2.013, 2.993, 14.989], [0.657, 9.635, 17.269], [2.241, 1.89, 18.622], [4.735, 3.789, 13.117], [3.771, 8.609, 12.586], [8.078, 6.082, 12.617], [1.796, 10.443, 14.982], [0.888, 9.267, 18.786], [2.17, 0.316, 12.217], [7.701, 1.529, 17.038], [0.631, 4.713, 17.346], [1.677, 9.299, 16.158], [7.746, 10.551, 11.404], [2.659, 5.556, 15.254], [9.817, 5.739, 14.617], [4.222, 0.184, 11.856], [3.027, 4.183, 14.51], [10.482, 1.673, 14.041], [10.556, 2.166, 16.584], [5.847, 7.975, 15.88], [3.535, 9.399, 10.298], [9.454, 9.697, 19.078], [4.164, 4.266, 17.154], [3.338, 4.622, 12.961]]}, "run_times": ["melt and quench of 2 cells with the learned potential PET-MAD, 64 runs (168 atoms): 2,757 to 4,748 s each on 4 vCPUs (AMD EPYC, Intel Xeon).", "r²SCAN relaxation, 128 runs (168 atoms): 110 to 756 s each on 16 vCPUs (AMD EPYC, Intel Xeon).", "HSE06 single point, 4 runs (168 atoms): 396 to 638 s each on 16 vCPUs (AMD EPYC, Intel Xeon)."]}